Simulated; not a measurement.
{"formula": "WMo2Te4Se2", "space_group": "P3m1", "property": "band gap", "method": {"name": "HSE06, without phonons or spin–orbit coupling, but for the values that name the coupling", "program": "dft", "known_error": "In our tests on 27 semiconductors to which it gave under 1 eV, HSE06 missed the measured gap by 0.2 eV on average."}, "notes": ["The change that spin–orbit coupling makes to the gap is from HSE06 made self-consistent with it.", "The gap with the coupling is the one to compare with measurement.", "In our tests on 16 gaps under 4 eV, HSE06 with the coupling was 0.2 eV narrower than measured on average, and it can be 1 eV narrower in an ionic crystal."], "caution": "Some of these results are doubtful; see the notes after them.", "values": {"band_gap_eV": 0.49, "gap_type": "direct", "valence_top_at": "H", "conduction_bottom_at": "H", "least_direct_gap_eV": 0.49, "band_gap_with_spin_orbit_eV": 0.14, "least_direct_gap_with_spin_orbit_eV": 0.14}, "structure": {"cell": {"a": 3.457, "c": 21.456}, "sites": [["W", "1a", 0, 0, 0], ["Mo", "1a", 0, 0, 0.3676], ["Mo", "1b", "1/3", "2/3", 0.6838], ["Te", "1b", "1/3", "2/3", 0.0854], ["Te", "1b", "1/3", "2/3", 0.2825], ["Te", "1b", "1/3", "2/3", 0.4528], ["Te", "1b", "1/3", "2/3", 0.9146], ["Se", "1a", 0, 0, 0.6088], ["Se", "1a", 0, 0, 0.7589]], "relaxed_in": "r²SCAN+rVV10", "starting_structure": "a calculated one from the Alexandria database"}, "ground_state": {"method": "r²SCAN+rVV10", "program": "dft", "energy_above_hull_meV_per_atom": 66, "band_gap_eV": 0.28, "band_gap_with_spin_orbit_eV": 0.0, "magnetic_order": "none"}, "notes_on_the_results": {"notes": ["The conduction bands are as low at K, to within 0.01 eV.", "In so narrow a gap the coupling may have inverted the bands, which this calculation doesn't check.", "The remaining notes are on the crystal's structure and ground state.", "Another structure of this formula, one from the Materials Project in space group P3m1 too but with its atoms arranged differently, lies 24 meV per atom below the crystal."]}, "run_times": {"this_property": ["HSE06 single point with band energies, 4 runs (9 atoms): from 32 s (49 k-points, bands at 4 k-points) to 2.5 min (144 k-points, bands at 3 k-points) on 16 vCPUs, summing to 5.3 min.", "HSE06 single point, 2 runs (9 atoms): 18 s (49 k-points) and 76 s (144 k-points) on 16 vCPUs.", "HSE06+SOC single point with band energies, 2 runs (9 atoms, 49 k-points): 3.1 min (bands at 4 k-points) and 7.1 min (bands at 2 k-points) on 32 vCPUs.", "Together these used 7.3 vCPU-hours."]}}